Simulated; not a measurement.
{"formula": "SrMoO4", "space_group": "I4_1/a", "property": "permittivity and refractive index", "units": {}, "notes": ["The starting structure is a measured one from the Crystallography Open Database, with 12 atoms in the primitive cell.", "The ground states with a U are in PBE+U (U = 4.38 eV on Mo).", "A method without structure_from relaxed the crystal itself. Its time sums all of its runs on this crystal, with any search of magnetic orders. A method with structure_from starts from that ground state, whose runs its time leaves out, and so does one with relaxed_again_from, which then relaxes the crystal by its own method. Runs on elements and free atoms, which many crystals share, are mostly left out too. Machines differ, so like runs' times can differ severalfold. K-points are counted before symmetry."], "notes_on_several_methods": [{"methods": ["B3LYP", "HSE06", "HSE06+D3", "HSEsol", "PBE0", "r²SCAN0", "r²SCANh"], "note": "The force constants come from a coarser k-mesh than usual, and are corrected by the change that r²SCAN shows between the two."}], "calculated": {"the local density approximation": [{"method": "LDA", "program": "our DFT code", "structure_from": "LDA", "calculation": "the dielectric response", "qualified_as": {"refractive index": "of the electrons alone, at long wavelengths", "birefringence": "of the electrons alone, at long wavelengths; in size"}, "values": {"static permittivity": 9.85, "electronic permittivity": 3.88, "refractive index": 1.97, "birefringence": 0.0122}, "details": {"static permittivity": "a mean over directions, with 10.6 along a and 8.41 along c of the calculated I4_1/a cell", "electronic permittivity": "a mean over directions, with 3.87 along a and 3.92 along c of the calculated I4_1/a cell", "refractive index": "a mean over directions, with 1.97 along a and 1.98 along c of the calculated I4_1/a cell"}, "vCPU_hours": 0.19, "longest_run": "Our DFT code, LDA DFPT Γ-point phonons, permittivity and Born charges with their ground state (12 atoms, 75 k-points): 42 s on 16 vCPUs (Intel Xeon)"}], "GGAs": [{"method": "BLYP", "program": "our DFT code", "structure_from": "BLYP", "calculation": "the dielectric response", "qualified_as": {"refractive index": "of the electrons alone, at long wavelengths", "birefringence": "of the electrons alone, at long wavelengths; in size"}, "values": {"static permittivity": 10.3, "electronic permittivity": 3.46, "refractive index": 1.86, "birefringence": 0.00305}, "details": {"static permittivity": "a mean over directions, with 10.9 along a and 9.1 along c of the calculated I4_1/a cell", "electronic permittivity": "a mean over directions, with 3.46 along a and 3.45 along c of the calculated I4_1/a cell"}, "vCPU_hours": 0.27, "longest_run": "Our DFT code, BLYP DFPT Γ-point phonons, permittivity and Born charges with their ground state (12 atoms, 4×4×4 k-mesh): 61 s on 16 vCPUs (Intel Xeon)"}, {"method": "PBE", "program": "our DFT code", "structure_from": "PBE", "calculation": "the dielectric response", "qualified_as": {"refractive index": "of the electrons alone, at long wavelengths", "birefringence": "of the electrons alone, at long wavelengths; in size"}, "values": {"static permittivity": 10.3, "electronic permittivity": 3.56, "refractive index": 1.89, "birefringence": 0.00063}, "details": {"static permittivity": "a mean over directions, with 11 along a and 8.9 along c of the calculated I4_1/a cell"}, "vCPU_hours": 0.52, "longest_run": "Our DFT code, PBE DFPT Γ-point phonons, permittivity and Born charges with their ground state (12 atoms, 75 k-points): 1.9 min on 16 vCPUs (Intel Xeon)"}, {"method": "PBEsol", "program": "our DFT code", "structure_from": "PBEsol", "calculation": "the dielectric response", "qualified_as": {"refractive index": "of the electrons alone, at long wavelengths", "birefringence": "of the electrons alone, at long wavelengths; in size"}, "values": {"static permittivity": 9.99, "electronic permittivity": 3.75, "refractive index": 1.94, "birefringence": 0.00743}, "details": {"static permittivity": "a mean over directions, with 10.7 along a and 8.54 along c of the calculated I4_1/a cell", "electronic permittivity": "a mean over directions, with 3.74 along a and 3.76 along c of the calculated I4_1/a cell", "refractive index": "a mean over directions, with 1.93 along a and 1.94 along c of the calculated I4_1/a cell"}, "vCPU_hours": 0.16, "longest_run": "Our DFT code, PBEsol DFPT Γ-point phonons, permittivity and Born charges with their ground state (12 atoms, 75 k-points): 36 s on 16 vCPUs (Intel Xeon)"}, {"method": "revPBE", "program": "our DFT code", "structure_from": "revPBE", "calculation": "the dielectric response", "qualified_as": {"refractive index": "of the electrons alone, at long wavelengths", "birefringence": "of the electrons alone, at long wavelengths; in size"}, "values": {"static permittivity": 11.3, "electronic permittivity": 3.43, "refractive index": 1.85, "birefringence": 0.0034}, "details": {"static permittivity": "a mean over directions, with 12.1 along a and 9.84 along c of the calculated I4_1/a cell", "electronic permittivity": "a mean over directions, with 3.44 along a and 3.42 along c of the calculated I4_1/a cell"}, "vCPU_hours": 0.17, "longest_run": "Our DFT code, revPBE DFPT Γ-point phonons, permittivity and Born charges with their ground state (12 atoms, 4×4×4 k-mesh): 38 s on 16 vCPUs (AMD EPYC)"}, {"method": "RPBE", "program": "our DFT code", "structure_from": "RPBE", "calculation": "the dielectric response", "qualified_as": {"refractive index": "of the electrons alone, at long wavelengths", "birefringence": "of the electrons alone, at long wavelengths; in size"}, "values": {"static permittivity": 11.7, "electronic permittivity": 3.39, "refractive index": 1.84, "birefringence": 0.00522}, "details": {"static permittivity": "a mean over directions, with 12.5 along a and 10.3 along c of the calculated I4_1/a cell", "electronic permittivity": "a mean over directions, with 3.4 along a and 3.38 along c of the calculated I4_1/a cell"}, "vCPU_hours": 0.21, "longest_run": "Our DFT code, RPBE DFPT Γ-point phonons, permittivity and Born charges with their ground state (12 atoms, 4×4×4 k-mesh): 48 s on 16 vCPUs (AMD EPYC)"}], "GGAs with dispersion forces": [{"method": "PBE+D3", "program": "our DFT code", "structure_from": "PBE+D3", "calculation": "the dielectric response", "qualified_as": {"refractive index": "of the electrons alone, at long wavelengths", "birefringence": "of the electrons alone, at long wavelengths; in size"}, "values": {"static permittivity": 9.87, "electronic permittivity": 3.64, "refractive index": 1.91, "birefringence": 0.00367}, "details": {"static permittivity": "a mean over directions, with 10.6 along a and 8.45 along c of the calculated I4_1/a cell", "electronic permittivity": "a mean over directions, with 3.64 along a and 3.65 along c of the calculated I4_1/a cell"}, "vCPU_hours": 0.2, "longest_run": "Our DFT code, PBE+D3 DFPT Γ-point phonons, permittivity and Born charges with their ground state (12 atoms, 75 k-points): 46 s on 16 vCPUs (Intel Xeon)"}, {"method": "revPBE+D3", "program": "our DFT code", "structure_from": "revPBE+D3", "calculation": "the dielectric response", "qualified_as": {"refractive index": "of the electrons alone, at long wavelengths", "birefringence": "of the electrons alone, at long wavelengths; in size"}, "values": {"static permittivity": 9.98, "electronic permittivity": 3.58, "refractive index": 1.89, "birefringence": 0.00261}, "details": {"static permittivity": "a mean over directions, with 10.7 along a and 8.5 along c of the calculated I4_1/a cell", "electronic permittivity": "a mean over directions, with 3.58 along a and 3.59 along c of the calculated I4_1/a cell"}, "vCPU_hours": 0.17, "longest_run": "Our DFT code, revPBE+D3 DFPT Γ-point phonons, permittivity and Born charges with their ground state (12 atoms, 75 k-points): 38 s on 16 vCPUs (Intel Xeon)"}], "meta-GGAs": [{"method": "r²SCAN", "program": "our DFT code", "structure_from": "r²SCAN", "calculation": "the dielectric response", "qualified_as": {"refractive index": "of the electrons alone, at long wavelengths", "birefringence": "of the electrons alone, at long wavelengths; in size"}, "values": {"static permittivity": 9.23, "electronic permittivity": 3.46, "refractive index": 1.86, "birefringence": 0.00171}, "details": {"static permittivity": "a mean over directions, with 9.89 along a and 7.89 along c of the calculated I4_1/a cell"}, "vCPU_hours": 0.35, "longest_run": "Our DFT code, r²SCAN DFPT Γ-point phonons, permittivity and Born charges with their ground state (12 atoms, 75 k-points): 78 s on 16 vCPUs (AMD EPYC)"}, {"method": "r²SCAN", "program": "VASP 6.6.1", "structure_from": "r²SCAN", "calculation": "the dielectric response", "qualified_as": {"refractive index": "of the electrons alone, at long wavelengths", "birefringence": "of the electrons alone, at long wavelengths; in size"}, "notes": ["VASP calculated the response to a field from finite fields, and the vibrations at Γ from displacements in r²SCAN, for the crystal as our DFT code relaxed it."], "values": {"static permittivity": 9.25, "electronic permittivity": 3.46, "refractive index": 1.86, "birefringence": 0.00196}, "details": {"static permittivity": "a mean over directions, with 9.92 along a and 7.91 along c of the calculated I4_1/a cell", "electronic permittivity": "a mean over directions, with 3.45 along a and 3.46 along c of the calculated I4_1/a cell"}}, {"method": "r²SCAN", "program": "our DFT code", "structure_from": "r²SCAN+rVV10", "calculation": "the dielectric response", "qualified_as": {"refractive index": "of the electrons alone, at long wavelengths", "birefringence": "of the electrons alone, at long wavelengths; in size"}, "values": {"electronic permittivity": 3.51, "refractive index": 1.87, "birefringence": 0.00388}, "details": {"electronic permittivity": "a mean over directions, with 3.5 along a and 3.52 along c of the calculated I4_1/a cell"}, "vCPU_hours": 0.82, "longest_run": "Our DFT code, r²SCAN+rVV10 finite-difference Γ-point phonons with their ground state (12 atoms, 75 k-points): 2.5 min on 16 vCPUs (AMD EPYC)", "time_is_shared_with": ["r²SCAN+rVV10"]}, {"method": "r²SCAN", "program": "our DFT code", "structure_from": "r²SCAN+D4", "calculation": "the dielectric response", "qualified_as": {"refractive index": "of the electrons alone, at long wavelengths", "birefringence": "of the electrons alone, at long wavelengths; in size"}, "values": {"electronic permittivity": 3.48, "refractive index": 1.87, "birefringence": 0.00236}, "details": {"electronic permittivity": "a mean over directions, with 3.48 along a and 3.49 along c of the calculated I4_1/a cell"}, "vCPU_hours": 1.2, "longest_run": "Our DFT code, r²SCAN+D4 finite-difference Γ-point phonons with their ground state (12 atoms, 75 k-points): 3.4 min on 16 vCPUs (Intel Xeon)", "time_is_shared_with": ["r²SCAN+D4"]}, {"method": "r²SCAN+D3", "program": "our DFT code", "structure_from": "r²SCAN+D3", "calculation": "the dielectric response", "qualified_as": {"refractive index": "of the electrons alone, at long wavelengths", "birefringence": "of the electrons alone, at long wavelengths; in size"}, "values": {"static permittivity": 9.15, "electronic permittivity": 3.49, "refractive index": 1.87, "birefringence": 0.00265}, "details": {"static permittivity": "a mean over directions, with 9.83 along a and 7.79 along c of the calculated I4_1/a cell", "electronic permittivity": "a mean over directions, with 3.49 along a and 3.5 along c of the calculated I4_1/a cell"}, "vCPU_hours": 0.63, "longest_run": "Our DFT code, r²SCAN+D3 DFPT Γ-point phonons, permittivity and Born charges with their ground state (12 atoms, 75 k-points): 2.4 min on 16 vCPUs (Intel Xeon)"}, {"method": "r²SCAN+D4", "program": "our DFT code", "structure_from": "r²SCAN+D4", "calculation": "the dielectric response", "values": {"static permittivity": 9.16}, "details": {"static permittivity": "a mean over directions, with 9.84 along a and 7.82 along c of the calculated I4_1/a cell"}, "vCPU_hours": 1.2, "longest_run": "Our DFT code, r²SCAN+D4 finite-difference Γ-point phonons with their ground state (12 atoms, 75 k-points): 3.4 min on 16 vCPUs (Intel Xeon)", "time_is_shared_with": ["r²SCAN"]}, {"method": "r²SCAN+rVV10", "program": "our DFT code", "structure_from": "r²SCAN+rVV10", "calculation": "the dielectric response", "values": {"static permittivity": 9.14}, "details": {"static permittivity": "a mean over directions, with 9.83 along a and 7.76 along c of the calculated I4_1/a cell"}, "vCPU_hours": 0.82, "longest_run": "Our DFT code, r²SCAN+rVV10 finite-difference Γ-point phonons with their ground state (12 atoms, 75 k-points): 2.5 min on 16 vCPUs (AMD EPYC)", "time_is_shared_with": ["r²SCAN"]}], "functionals with a Hubbard U": [{"method": "PBE+U", "program": "our DFT code", "structure_from": "PBE+U", "calculation": "the dielectric response", "qualified_as": {"refractive index": "of the electrons alone, at long wavelengths", "birefringence": "of the electrons alone, at long wavelengths; in size"}, "values": {"static permittivity": 10.4, "electronic permittivity": 3.57, "refractive index": 1.89, "birefringence": 0.00113}, "details": {"static permittivity": "a mean over directions, with 11.1 along a and 9 along c of the calculated I4_1/a cell"}, "vCPU_hours": 0.75, "longest_run": "Our DFT code, PBE+U DFPT Γ-point phonons, permittivity and Born charges with their ground state (12 atoms, 75 k-points): 2.8 min on 16 vCPUs (Intel Xeon)"}], "hybrid functionals": [{"method": "B3LYP", "program": "our DFT code", "structure_from": "B3LYP", "calculation": "the dielectric response", "qualified_as": {"refractive index": "of the electrons alone, at long wavelengths", "birefringence": "of the electrons alone, at long wavelengths; in size"}, "values": {"static permittivity": 9.54, "electronic permittivity": 3.23, "refractive index": 1.8, "birefringence": 0.00348}, "details": {"static permittivity": "a mean over directions, with 10.1 along a and 8.38 along c of the calculated I4_1/a cell", "electronic permittivity": "a mean over directions, with 3.24 along a and 3.23 along c of the calculated I4_1/a cell"}, "vCPU_hours": 2.4, "longest_run": "Our DFT code, B3LYP DFPT Γ-point phonons with their ground state (12 atoms, 32 k-points): 5.2 min on 16 vCPUs (AMD EPYC)"}, {"method": "HSE06", "program": "our DFT code", "structure_from": "HSE06", "calculation": "the dielectric response", "qualified_as": {"refractive index": "of the electrons alone, at long wavelengths", "birefringence": "of the electrons alone, at long wavelengths; in size"}, "values": {"static permittivity": 9.58, "electronic permittivity": 3.27, "refractive index": 1.81, "birefringence": 0.00132}, "details": {"static permittivity": "a mean over directions, with 10.2 along a and 8.28 along c of the calculated I4_1/a cell", "electronic permittivity": "a mean over directions, with 3.27 along a and 3.26 along c of the calculated I4_1/a cell"}, "vCPU_hours": 2.9, "longest_run": "Our DFT code, HSE06 DFPT Γ-point phonons with their ground state (12 atoms, 32 k-points): 4.9 min on 16 vCPUs (AMD EPYC)"}, {"method": "HSE06+D3", "program": "our DFT code", "structure_from": "HSE06+D3", "calculation": "the dielectric response", "qualified_as": {"refractive index": "of the electrons alone, at long wavelengths", "birefringence": "of the electrons alone, at long wavelengths; in size"}, "values": {"static permittivity": 9.18, "electronic permittivity": 3.35, "refractive index": 1.83, "birefringence": 0.000563}, "details": {"static permittivity": "a mean over directions, with 9.85 along a and 7.86 along c of the calculated I4_1/a cell", "electronic permittivity": "a mean over directions, with 3.34 along a and 3.35 along c of the calculated I4_1/a cell"}, "vCPU_hours": 2.8, "longest_run": "Our DFT code, HSE06+D3 DFPT Γ-point phonons with their ground state (12 atoms, 32 k-points): 6.5 min on 16 vCPUs (AMD EPYC)"}, {"method": "HSEsol", "program": "our DFT code", "structure_from": "HSEsol", "calculation": "the dielectric response", "qualified_as": {"refractive index": "of the electrons alone, at long wavelengths", "birefringence": "of the electrons alone, at long wavelengths; in size"}, "values": {"static permittivity": 9.3, "electronic permittivity": 3.38, "refractive index": 1.84, "birefringence": 0.00226}, "details": {"static permittivity": "a mean over directions, with 9.95 along a and 7.99 along c of the calculated I4_1/a cell", "electronic permittivity": "a mean over directions, with 3.38 along a and 3.39 along c of the calculated I4_1/a cell"}, "vCPU_hours": 2.0, "longest_run": "Our DFT code, HSEsol DFPT Γ-point phonons with their ground state (12 atoms, 32 k-points): 4.9 min on 16 vCPUs (AMD EPYC)"}, {"method": "PBE0", "program": "our DFT code", "structure_from": "PBE0", "calculation": "the dielectric response", "qualified_as": {"refractive index": "of the electrons alone, at long wavelengths", "birefringence": "of the electrons alone, at long wavelengths; in size"}, "values": {"static permittivity": 9.5, "electronic permittivity": 3.27, "refractive index": 1.81, "birefringence": 0.00113}, "details": {"static permittivity": "a mean over directions, with 10.2 along a and 8.2 along c of the calculated I4_1/a cell"}, "vCPU_hours": 2.8, "longest_run": "Our DFT code, PBE0 DFPT Γ-point phonons with their ground state (12 atoms, 32 k-points): 7.8 min on 16 vCPUs (Intel Xeon)"}, {"method": "r²SCAN with independent particles and HSE06's gap", "program": "our DFT code", "structure_from": "r²SCAN", "calculation": "an absorption spectrum", "qualified_as": {"electronic permittivity": "a mean over directions"}, "values": {"electronic permittivity": 3.91}, "vCPU_hours": 0.17, "longest_run": "Our DFT code, r²SCAN single point with independent-particle optics (12 atoms, 5×5×5 k-mesh, 58 empty bands): 85 s on 4 vCPUs (Intel Xeon)", "time_is_shared_with": ["r²SCAN with independent particles and HSE06's gap, at 589 nm", "r²SCAN with independent particles and HSE06's gap, at long wavelengths"]}, {"method": "r²SCAN with independent particles and HSE06's gap, at 589 nm", "program": "our DFT code", "structure_from": "r²SCAN", "calculation": "an absorption spectrum", "qualified_as": {"refractive index": "a mean over directions", "birefringence": "in size"}, "values": {"refractive index": 2.02, "birefringence": 0.0472}, "vCPU_hours": 0.17, "longest_run": "Our DFT code, r²SCAN single point with independent-particle optics (12 atoms, 5×5×5 k-mesh, 58 empty bands): 85 s on 4 vCPUs (Intel Xeon)", "time_is_shared_with": ["r²SCAN with independent particles and HSE06's gap", "r²SCAN with independent particles and HSE06's gap, at long wavelengths"]}, {"method": "r²SCAN with independent particles and HSE06's gap, at long wavelengths", "program": "our DFT code", "structure_from": "r²SCAN", "calculation": "an absorption spectrum", "qualified_as": {"refractive index": "a mean over directions", "birefringence": "in size"}, "values": {"refractive index": 1.98, "birefringence": 0.0438}, "vCPU_hours": 0.17, "longest_run": "Our DFT code, r²SCAN single point with independent-particle optics (12 atoms, 5×5×5 k-mesh, 58 empty bands): 85 s on 4 vCPUs (Intel Xeon)", "time_is_shared_with": ["r²SCAN with independent particles and HSE06's gap", "r²SCAN with independent particles and HSE06's gap, at 589 nm"]}, {"method": "r²SCAN0", "program": "our DFT code", "structure_from": "r²SCAN0", "calculation": "the dielectric response", "qualified_as": {"refractive index": "of the electrons alone, at long wavelengths", "birefringence": "of the electrons alone, at long wavelengths; in size"}, "values": {"static permittivity": 8.86, "electronic permittivity": 3.22, "refractive index": 1.8, "birefringence": 0.00102}, "details": {"static permittivity": "a mean over directions, with 9.48 along a and 7.6 along c of the calculated I4_1/a cell", "refractive index": "a mean over directions, with 1.8 along a and 1.79 along c of the calculated I4_1/a cell"}, "vCPU_hours": 3.5, "longest_run": "Our DFT code, r²SCAN0 DFPT Γ-point phonons with their ground state (12 atoms, 32 k-points): 7.3 min on 16 vCPUs (AMD EPYC)"}, {"method": "r²SCANh", "program": "our DFT code", "structure_from": "r²SCANh", "calculation": "the dielectric response", "qualified_as": {"refractive index": "of the electrons alone, at long wavelengths", "birefringence": "of the electrons alone, at long wavelengths; in size"}, "values": {"static permittivity": 9.04, "electronic permittivity": 3.35, "refractive index": 1.83, "birefringence": 0.000566}, "details": {"static permittivity": "a mean over directions, with 9.69 along a and 7.74 along c of the calculated I4_1/a cell"}, "vCPU_hours": 4.8, "longest_run": "Our DFT code, r²SCANh DFPT Γ-point phonons with their ground state (12 atoms, 32 k-points): 13 min on 16 vCPUs (Intel Xeon)"}]}}